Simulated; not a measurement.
{"formula": "Cu2ZrTe2S", "space_group": "C2/m", "property": "band gap under pressure", "method": {"name": "r²SCAN, from cells of slightly less and more volume with the shape and atoms relaxed, at 0 K", "program": "dft", "known_error": "In our tests of r²SCAN on nine mostly stiff crystals without moments, the gap's dE/d ln V was on average 1.0 eV from the measured one and its dE/dP 7 meV per GPa, though a soft crystal's error per GPa can be many times that."}, "notes": ["The slopes leave out spin–orbit coupling, which can change them.", "The remaining notes are on the crystal's structure and ground state.", "r²SCAN puts Cu's and Ag's filled d levels too high, so such a compound's gap is typically 0.6 to 1.1 eV too narrow, and can close."], "values": {"gap_slope_with_pressure_meV_per_GPa": -56.9, "gap_slope_with_log_volume_eV": 2.55, "least_direct_gap_slope_with_log_volume_eV": 1.74, "hydrostatic_bulk_modulus_GPa": 44.8}, "structure": {"cell": {"a": 19.664, "b": 4.011, "c": 7.251, "beta": 98.59}, "sites": [["Cu", "4i", 0.0419, 0, 0.1623], ["Cu", "4i", 0.2868, 0, 0.5774], ["Zr", "4i", 0.3614, 0, 0.9519], ["Te", "4i", 0.25, 0, 0.2182], ["Te", "4i", 0.4204, 0, 0.625], ["S", "4i", 0.0811, 0, 0.8781]], "relaxed_in": "r²SCAN", "starting_structure": "a calculated one from the Open Quantum Materials Database"}, "ground_state": {"method": "r²SCAN", "program": "dft", "energy_above_hull_meV_per_atom": 9, "band_gap_eV": 0.38, "band_gap_with_spin_orbit_eV": 0.32, "magnetic_order": "none"}, "notes_on_the_results": {"notes": ["With 1% less and more volume (steps of 0.01 in ln V), and the shape and atoms relaxed, the pressure changes by +0.46 and −0.43 GPa, which is a bulk modulus of 44.8 GPa. Each 1% of volume changes a by 0.25%, b by 0.20% and c by 0.59%, and the angles too.", "The r²SCAN gap changes by −25 meV when squeezed and by +26 meV when stretched, so dE/d ln V is 2.55 eV and dE/dP is −56.9 meV per GPa.", "The least direct gap changes by −17 meV when squeezed and by +18 meV when stretched, so its dE/d ln V is 1.74 eV and its dE/dP is −38.9 meV per GPa."]}, "run_times": {"this_property": ["r²SCAN relaxation in a fixed cell, 7 runs (12 atoms, 135 k-points): from 11 s (1 step) to 27 s (6 steps) on 16 vCPUs (AMD EPYC), summing to 2.2 min.", "r²SCAN single point with band energies, 3 runs (12 atoms, 96 k-points, bands at 45 k-points): 10 to 11 s each on 16 vCPUs (AMD EPYC), summing to 31 s.", "Together these used 44 vCPU-minutes."]}}